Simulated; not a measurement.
{"formula": "FeTiO3", "space_group": "R-3", "property": "formation and cohesive energy", "units": {"formation energy": "eV per atom", "cohesive energy": "eV per atom"}, "notes": ["The measured volume is a single paper's, mostly at room temperature, and other papers' can differ from it by 1 or 2%.", "These energies are for 0 K, without zero-point motion, and without spin–orbit coupling unless their method names it.", "The starting structure is a measured one from the Crystallography Open Database, with 10 atoms in the primitive cell.", "The ground states with a U are in PBE+U (U = 3.5 eV on Fe) and r²SCAN+U (U = 2.5 eV on Fe and 1.4 eV on Ti).", "Each ground state has the lowest of a few collinear magnetic orders, which needn't be the real crystal's.", "A method without structure_from relaxed the crystal itself. Its time sums all of its runs on this crystal, with any search of magnetic orders. A method with structure_from starts from that ground state, whose runs its time leaves out, and so does one with relaxed_again_from, which then relaxes the crystal by its own method. Runs on elements and free atoms, which many crystals share, are mostly left out too. Machines differ, so like runs' times can differ severalfold. K-points are counted before symmetry."], "notes_on_several_methods": [{"methods": ["LDA", "BLYP", "PBE", "PBEsol", "revPBE", "RPBE", "BEEF-vdW", "optB88-vdW", "PBE+D3", "rev-vdW-DF2", "revPBE+D3", "rVV10", "vdW-DF-cx", "vdW-DF2", "vdW-DF3-opt2", "revTPSS", "r²SCAN in our DFT code", "r²SCAN in ABINIT 10.8.3", "r²SCAN+D3", "r²SCAN+D4", "r²SCAN+rVV10"], "note": "The ground state's runs didn't search the filling of the open d or f shell, so a state of lower energy, perhaps with a gap, may have been missed."}], "calculated": {"learned potentials": [{"method": "PET-OMATPES (a learned potential that was trained on r²SCAN), at its own relaxed structure and not DFT's", "program": "UPET 0.3.1; MACE 0.3.16; ASE 3.30", "values": {"formation energy": -2.509}, "vCPU_hours": 1.2, "longest_run": "The learned potentials MACE-MPA-0, PET-MAD, PET-OMat and PET-OMATPES, relaxation in each (70 atoms): 1.7 min on 4 vCPUs (Intel Xeon)"}], "the local density approximation": [{"method": "LDA", "program": "our DFT code", "notes": ["Its PAW files were made for PBE, and in tests two programs' LDA formation energies typically differed by 0.01 eV per atom, and by 0.02 in oxides."], "values": {"formation energy": -2.46}, "magnetic_order": "ferromagnetic", "vCPU_hours": 1.7, "longest_run": "Our DFT code, LDA relaxation (40 atoms, 121 k-points, spin-polarised, 5 steps): 2.1 min on 16 vCPUs (AMD EPYC)"}], "GGAs": [{"method": "BLYP", "program": "our DFT code", "values": {"formation energy": -2.336}, "magnetic_order": "ferromagnetic, undecided", "vCPU_hours": 1.4, "longest_run": "Our DFT code, BLYP relaxation (20 atoms, 192 k-points, spin-polarised, 11 steps): 1.8 min on 16 vCPUs (AMD EPYC)"}, {"method": "PBE", "program": "VASP 6.6.1", "values": {"formation energy": -2.204}, "magnetic_order": "ferromagnetic"}, {"method": "PBE", "program": "our DFT code", "values": {"formation energy": -2.2}, "magnetic_order": "ferromagnetic", "vCPU_hours": 4.9, "longest_run": "Our DFT code, PBE single point (40 atoms, 256 k-points, spin-polarised): 4.4 min on 16 vCPUs (Intel Xeon)"}, {"method": "PBEsol", "program": "our DFT code", "values": {"formation energy": -2.26}, "magnetic_order": "ferromagnetic", "vCPU_hours": 2.5, "longest_run": "Our DFT code, PBEsol relaxation (40 atoms, 121 k-points, spin-polarised, 6 steps): 2.4 min on 16 vCPUs (Intel Xeon)", "notes_on_the_results": {"notes": ["Its formation energy is from hcp Fe (space group P6_3/mmc, antiferromagnetic in PBEsol, unlike the real metal; PBEsol puts this form 37 meV per atom lower than bcc Fe), ω-Ti (space group P6/mmm; PBEsol puts this form 14 meV per atom lower than hcp Ti) and O₂ molecules."]}}, {"method": "PBEsol", "program": "VASP 6.6.1", "values": {"formation energy": -2.268}, "magnetic_order": "ferromagnetic", "notes_on_the_results": {"notes": ["Its formation energy is from hcp Fe (space group P6_3/mmc, antiferromagnetic in PBEsol, unlike the real metal; PBEsol puts this form 36 meV per atom lower than bcc Fe), ω-Ti (space group P6/mmm; PBEsol puts this form 14 meV per atom lower than hcp Ti) and O₂ molecules."]}}, {"method": "revPBE", "program": "our DFT code", "values": {"formation energy": -2.066}, "magnetic_order": "ferromagnetic", "vCPU_hours": 3.2, "longest_run": "Our DFT code, revPBE relaxation (20 atoms, 192 k-points, spin-polarised, 8 steps): 1.9 min on 16 vCPUs (AMD EPYC)"}, {"method": "RPBE", "program": "our DFT code", "values": {"formation energy": -2.059}, "magnetic_order": "ferromagnetic", "vCPU_hours": 4.8, "longest_run": "Our DFT code, RPBE relaxation (20 atoms, 432 k-points, spin-polarised, 7 steps): 4.1 min on 16 vCPUs (AMD EPYC)"}], "GGAs with dispersion forces": [{"method": "BEEF-vdW", "program": "VASP 6.6.1", "values": {"formation energy": -2.239}, "magnetic_order": "ferromagnetic"}, {"method": "optB88-vdW", "program": "VASP 6.6.1", "values": {"formation energy": -2.474}, "magnetic_order": "ferromagnetic"}, {"method": "PBE+D3", "program": "our DFT code", "values": {"formation energy": -2.223}, "magnetic_order": "ferromagnetic", "vCPU_hours": 5.2, "longest_run": "Our DFT code, PBE+D3 relaxation (40 atoms, 121 k-points, spin-polarised, 8 steps): 5.1 min on 16 vCPUs (Intel Xeon)"}, {"method": "rev-vdW-DF2", "program": "VASP 6.6.1", "values": {"formation energy": -2.375}, "magnetic_order": "ferromagnetic"}, {"method": "revPBE+D3", "program": "our DFT code", "values": {"formation energy": -2.118}, "magnetic_order": "ferromagnetic", "vCPU_hours": 2.9, "longest_run": "Our DFT code, revPBE+D3 relaxation (40 atoms, 121 k-points, spin-polarised, 9 steps): 3.3 min on 16 vCPUs (AMD EPYC)"}, {"method": "rVV10", "program": "VASP 6.6.1", "values": {"formation energy": -2.393}, "magnetic_order": "ferromagnetic, undecided"}, {"method": "vdW-DF-cx", "program": "VASP 6.6.1", "values": {"formation energy": -2.331}, "magnetic_order": "ferromagnetic"}, {"method": "vdW-DF2", "program": "VASP 6.6.1", "values": {"formation energy": -2.528}, "magnetic_order": "ferromagnetic"}, {"method": "vdW-DF3-opt2", "program": "VASP 6.6.1", "values": {"formation energy": -2.407}, "magnetic_order": "ferromagnetic"}, {"method": "BEEF-vdW, with its ensemble's spread", "program": "VASP 6.6.1", "relaxed_again_from": "r²SCAN+U", "magnetic_order_of_its_ground_state": "antiferromagnetic", "uncertainty_of_the_calculation": {"formation energy": 0.27}, "values": {"formation energy": -2.238}}], "meta-GGAs": [{"method": "LAK", "program": "VASP 6.6.1", "values": {"formation energy": -2.605}, "magnetic_order": "ferromagnetic", "notes_on_the_results": {"notes": ["Its formation energy is from ferromagnetic bcc Fe (space group Im-3m), ω-Ti (space group P6/mmm, ferrimagnetic in LAK, unlike the real metal; LAK puts this form 16 meV per atom lower than hcp Ti) and O₂ molecules."]}}, {"method": "MS2", "program": "VASP 6.6.1", "values": {"formation energy": -2.385}, "magnetic_order": "none"}, {"method": "revTPSS", "program": "VASP 6.6.1", "notes": ["In our tests this functional took one or more elements, which it isn't run on, to energies that seem too low by over 0.1 eV per atom. A compound could do the same."], "values": {"formation energy": -2.231}, "magnetic_order": "ferromagnetic"}, {"method": "r²SCAN", "program": "our DFT code", "values": {"formation energy": -2.541, "cohesive energy": 6.12}, "magnetic_order": "ferromagnetic", "vCPU_hours": 2.9, "longest_run": "Our DFT code, r²SCAN relaxation (10 atoms, 432 k-points, spin-polarised, 8 steps): 2.2 min on 16 vCPUs (AMD EPYC)", "notes_on_the_results": {"notes": ["Its formation energy is from ferromagnetic bcc Fe (space group Im-3m), ω-Ti (space group P6/mmm, lower in r²SCAN than its usual form) and O₂ molecules."]}}, {"method": "r²SCAN", "program": "VASP 6.6.1", "values": {"formation energy": -2.555, "cohesive energy": 6.11}, "magnetic_order": "ferromagnetic", "notes_on_the_results": {"notes": ["Its formation energy is from ferromagnetic bcc Fe (space group Im-3m), ω-Ti (space group P6/mmm, lower in r²SCAN than its usual form) and O₂ molecules."]}}, {"method": "r²SCAN", "program": "ABINIT 10.8.3", "notes": ["With this program's PAW files, the formation energies of some oxides, nitrides and fluorides lay 0.04 to 0.07 eV per atom from another program's in tests."], "values": {"formation energy": -2.529}, "magnetic_order": "ferromagnetic", "notes_on_the_results": {"notes": ["Its formation energy is from ferromagnetic bcc Fe (space group Im-3m), ω-Ti (space group P6/mmm, lower in r²SCAN than its usual form) and O₂ molecules."]}}, {"method": "r²SCAN+D3", "program": "our DFT code", "values": {"formation energy": -2.557}, "magnetic_order": "ferromagnetic", "vCPU_hours": 3.0, "longest_run": "Our DFT code, r²SCAN+D3 relaxation (10 atoms, 432 k-points, spin-polarised, 8 steps): 1.8 min on 16 vCPUs (AMD EPYC)"}, {"method": "r²SCAN+D4", "program": "our DFT code", "values": {"formation energy": -2.6}, "magnetic_order": "ferromagnetic", "vCPU_hours": 4.1, "longest_run": "Our DFT code, r²SCAN+D4 relaxation (10 atoms, 432 k-points, spin-polarised, 14 steps): 4.2 min on 16 vCPUs (AMD EPYC)"}, {"method": "r²SCAN+rVV10", "program": "our DFT code", "values": {"formation energy": -2.592, "cohesive energy": 6.27}, "magnetic_order": "ferromagnetic", "vCPU_hours": 4.5, "longest_run": "Our DFT code, r²SCAN+rVV10 relaxation (40 atoms, 64 k-points, spin-polarised, 6 steps): 3.5 min on 16 vCPUs (AMD EPYC)", "notes_on_the_results": {"notes": ["Its formation energy is from ferromagnetic bcc Fe (space group Im-3m), ω-Ti (space group P6/mmm, lower in r²SCAN+rVV10 than its usual form) and O₂ molecules."]}}], "functionals with a Hubbard U": [{"method": "PBE+U", "program": "our DFT code", "is_fitted_to_such_measurements": true, "notes": ["The reference energies of O₂, F₂, Cl₂ and each metal with a U, and most values of U, were fitted to measured formation enthalpies, which may have included this crystal's."], "values": {"formation energy": -2.664}, "magnetic_order": "antiferromagnetic", "vCPU_hours": 8.3, "longest_run": "Our DFT code, PBE+U relaxation (10 atoms, 98 k-points, spin-polarised, 18 steps): 15 min on 4 vCPUs (Intel Xeon)"}, {"method": "r²SCAN+U", "program": "our DFT code", "is_fitted_to_such_measurements": true, "notes": ["The reference energies of O₂, F₂, Cl₂ and each metal with a U, and most values of U, were fitted to measured formation enthalpies, which may have included this crystal's."], "values": {"formation energy": -2.593}, "magnetic_order": "antiferromagnetic", "vCPU_hours": 15, "longest_run": "Our DFT code, r²SCAN+U relaxation (10 atoms, 432 k-points, spin-polarised, 2 steps): 12 min on 16 vCPUs (Intel Xeon)"}], "hybrid functionals": [{"method": "B3LYP", "program": "our DFT code", "values": {}, "magnetic_order": "antiferromagnetic, undecided", "vCPU_hours": 151, "longest_run": "Our DFT code, B3LYP relaxation (20 atoms, 64 k-points, spin-polarised, 17 steps): 2.8 h on 16 vCPUs (AMD EPYC)", "notes_on_the_results": {"notes": ["Its relaxed structure has space group P-1."]}}, {"method": "r²SCANh", "program": "our DFT code", "values": {}, "magnetic_order": "antiferromagnetic", "vCPU_hours": 217, "longest_run": "Our DFT code, r²SCANh relaxation (20 atoms, 64 k-points, spin-polarised, 11 steps): 3.9 h on 16 vCPUs (AMD EPYC)"}], "the RPA": [{"method": "RPA", "program": "VASP 6.6.1", "structure_from": "r²SCAN+U", "magnetic_order_of_its_ground_state": "antiferromagnetic", "qualified_as": {"formation energy": "from ferromagnetic bcc Fe, hcp Ti and O₂ molecules"}, "uncertainty_of_the_calculation": {"formation energy": 0.04, "cohesive energy": 0.18}, "notes": ["In our tests on six magnetic compounds with O, S or F and no f element, VASP's RPA missed the measured formation enthalpies by 0.05 eV per atom on average (r²SCAN by 0.08), and bound one of them markedly too weakly.", "The RPA's orbitals, r²SCAN's and not PBEsol's, were chosen here partly because they matched measured energies and volumes slightly better, in tests that may have included this crystal."], "values": {"formation energy": -2.51, "cohesive energy": 5.74}}]}, "without_a_value": [{"methods": ["r²SCAN0 in our DFT code"], "why": "It gave no result. It was stopped before it finished."}, {"methods": ["AM05 in VASP"], "why": "It ran, and gave no value of this that we count. Its report says: Elemental O couldn't be calculated in AM05, so there is no formation energy."}, {"methods": ["optB86b-vdW in VASP"], "why": "It ran, and gave no value of this that we count. Its report says: Elemental Fe couldn't be calculated in optB86b-vdW, so there is no formation energy."}, {"methods": ["SCAN in VASP"], "why": "Our set-up doesn't run it."}, {"methods": ["r²SCAN-L in VASP"], "why": "Our set-up doesn't run it."}, {"methods": ["OFR2 in VASP"], "why": "Our set-up doesn't run it."}, {"methods": ["AFQMC on cohesion"], "why": "Our set-up doesn't run it: As it's set up here, AFQMC walks closed shells at one k-point, so it takes only an insulator without moments, and this crystal isn't one."}, {"methods": ["diffusion Monte Carlo on cohesion"], "why": "Our set-up doesn't run it: As it's set up here, diffusion Monte Carlo takes only an insulator without moments, and this crystal isn't one."}], "notes_on_the_results": {"notes_on_several_methods": [{"methods": ["BEEF-vdW, with its ensemble's spread", "PBE+U", "r²SCAN+U", "RPA"], "note": "Its relaxed structure has space group P-1, to within 0.1 Å."}]}}